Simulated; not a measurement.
{"material": "amorphous SiO₂/largely crystalline HfO₂ with an oxide layer of 50% Ga and 50% In", "family": "dipole layers between amorphous silica and largely crystalline hafnia", "design": {"dopant": "Ga", "codopant": "In", "share": 50}, "added_cations_1e14_per_cm2": {"Ga": 3.63, "In": 3.63}, "method": "Learned potentials made this structure. NEP89 quenched the two films, and PET-MAD relaxed them, and then, with every mass set to 25 u, melted the middle of the stack at 5000 K, held it at 3200 K for 4.5 ps, cooled it to 1400 K in 9 ps and then to 100 K, and relaxed it. r²SCAN at 500 eV (PAW, Γ point, dipole correction) then relaxed it for up to 12 steps, towards 0.12 eV/Å. Atoms tagged 0 stayed where the potentials put them, and those tagged 2 moved as one body. The undoped stacks' and crystalline oxides' values were calculated beforehand in the DFT code, with the same PAW files. A threshold shift is the vacuum step of a blank, which is the same stack with a layer of HfO₂, less this stack's.", "check_against_measurements": "This method missed its check: for six elements, differences between mean shifts were 0.32 V off, where 0.25 was allowed and predicting no change gives 0.44. That supports a large change's direction, and not its size. The other quantities are unchecked. No measured shift was compared for Ga. No measured shift was compared for In.", "limits": "There is no silicon channel, gate metal or fixed charge, and the layer was put at the interface by hand. The potentials have no explicit long-range electrostatics. PET-MAD's energies favour large dipoles more than r²SCAN's do, so it probably exaggerates differences between layers. The slab's free faces can set its gap. The melt's height is fixed by an assumed volume for each oxide, which the added thickness mostly repeats.", "note": "This is one small glass. Its step scatters from glass to glass by 0.6 to 1.2 V, depending on the layer, so only the mean of many is a prediction. A state's shares are as the DFT code divides it among the atoms, and another division would give other shares.", "zero_of_the_shifts": "The blank only adds HfO₂ to HfO₂, which should shift nothing, yet its vacuum step lies 0.26 ± 0.05 V from that of the stack with no layer, for an unknown cause. So the zero of these shifts is unsure by about that much, and those from the blank were mostly more negative than the measured ones. This layer's mean shift is negative from the blank and positive from the stack with no layer, so the calculation doesn't show which way it moves a threshold.", "threshold_shift_of_all_cells_V": {"mean": -0.091, "standard_error": 0.069, "cells": 128, "mean_from_the_stack_with_no_layer": 0.173}, "r2SCAN": {"vacuum_step_hafnia_less_silica_eV": -2.327, "slab_gap_eV": 3.702, "highest_filled_state_shares": {"Si": 0.02, "O": 0.95, "Hf": 0.01, "In": 0.01, "Ga": 0.01}, "lowest_empty_state_shares": {"Si": 0.01, "O": 0.54, "Hf": 0.27, "In": 0.15, "Ga": 0.02}, "threshold_shift_V": 0.41, "largest_force_left_eV_per_angstrom": 0.083, "dopants": {"Ga": {"effective_coordination_number": 4.15, "oxygen_bond_angstrom": 1.859, "share_of_its_oxygens_on_Si": 0.33, "share_of_its_oxygens_on_Hf": 0.53}, "In": {"effective_coordination_number": 4.99, "oxygen_bond_angstrom": 2.139, "share_of_its_oxygens_on_Si": 0.33, "share_of_its_oxygens_on_Hf": 0.67}}, "Si_O_Si_bridges": 42, "oxygens_on_one_Si": 12, "O_O_bonds": 0}, "structure_from_the_learned_potentials": {"cell_angstrom": [10.5, 10.5, 29.0], "elements": "Si Si O O Si O Si O O O O O Si O O O Si O O O O Si O O Si O O O O O Si O O O O O O Si O O Si O O O Si O O O O O O Si O Si O O O Si O Si Si O Si Si Si Si Si O Si O Si O O O O Hf O Hf O O Hf O O Hf Hf Hf O Hf Hf O Hf O O O O O O O O Hf Hf O O O Hf Hf O Hf O O O O O Hf O O Hf Hf O O O Hf O O O O O Hf O O O Hf Hf O O O O Hf Hf Hf O O O O O In Ga O In Ga O In O O Ga O O O In O O Ga O O", "tags": "11101100101010010100111100111001100011101110011100100000011110100000011022212222111112112111122221212221221222112112221111211121112221221121212111111111111111111111", "positions_angstrom": [[0.618, 8.121, 10.75], [1.89, 5.222, 10.406], [9.668, 7.814, 10.061], [8.092, 8.083, 7.932], [0.274, 2.98, 9.209], [4.382, 9.31, 13.932], [3.524, 4.917, 7.957], [3.116, 3.634, 7.013], [1.362, 9.36, 9.936], [4.098, 6.416, 5.465], [4.295, 3.134, 11.568], [0.769, 2.7, 6.036], [2.05, 1.34, 14.171], [2.774, 8.664, 6.435], [2.64, 6.227, 7.598], [7.761, 1.462, 9.76], [5.498, 5.743, 6.098], [0.611, 4.473, 9.73], [1.29, 6.825, 5.51], [4.812, 10.078, 6.029], [3.604, 9.179, 11.192], [5.419, 4.148, 12.128], [1.576, 6.816, 10.501], [2.935, 1.054, 10.473], [6.309, 0.128, 6.224], [5.06, 5.32, 7.604], [1.187, 2.161, 18.162], [4.645, 5.018, 13.24], [3.201, 4.77, 9.527], [6.863, 2.955, 7.667], [2.055, 2.389, 6.992], [5.235, 1.886, 9.544], [4.646, 7.828, 16.253], [10.346, 6.828, 7.851], [1.585, 2.335, 8.55], [8.13, 5.674, 8.945], [8.889, 3.945, 13.72], [8.706, 2.201, 10.819], [8.445, 3.79, 10.722], [6.619, 6.899, 6.041], [7.897, 2.64, 13.538], [10.251, 2.008, 10.384], [8.121, 6.287, 11.568], [3.594, 10.123, 8.464], [2.75, 7.057, 6.204], [0.33, 5.652, 13.802], [6.105, 4.87, 10.83], [4.894, 0.691, 12.081], [6.418, 1.572, 5.464], [9.166, 7.465, 5.61], [6.629, 9.289, 15.02], [3.431, 10.082, 6.858], [10.021, 4.987, 6.099], [7.791, 7.989, 6.324], [2.642, 0.963, 6.494], [6.151, 4.342, 5.49], [6.517, 0.387, 7.808], [3.882, 10.019, 12.581], [0.438, 8.436, 12.353], [2.848, 10.006, 9.945], [4.365, 1.702, 10.893], [9.66, 3.036, 8.019], [7.681, 5.185, 10.49], [9.029, 7.041, 8.771], [10.364, 6.546, 6.24], [6.956, 3.012, 6.034], [6.589, 1.735, 8.694], [8.534, 3.008, 5.637], [9.867, 3.431, 6.445], [8.456, 1.698, 12.318], [5.08, 9.244, 15.413], [7.341, 9.453, 5.771], [6.029, 7.385, 23.53], [8.421, 9.134, 21.522], [3.221, 0.384, 23.477], [5.307, 3.892, 17.812], [5.7, 2.134, 21.719], [9.838, 0.38, 22.008], [6.028, 0.385, 23.53], [3.172, 9.135, 21.52], [0.428, 7.506, 17.982], [6.802, 8.768, 17.645], [1.707, 4.068, 19.628], [2.783, 2.268, 19.458], [1.038, 8.944, 14.256], [7.172, 9.134, 23.107], [9.663, 9.609, 14.889], [0.348, 4.078, 17.972], [4.587, 7.384, 22.003], [1.374, 0.339, 15.303], [2.772, 9.311, 19.542], [6.491, 3.268, 13.017], [6.763, 2.544, 18.274], [5.7, 5.634, 21.718], [3.171, 2.135, 21.521], [0.779, 0.381, 23.533], [3.171, 5.637, 21.521], [1.071, 7.81, 16.05], [8.469, 3.885, 23.482], [8.347, 5.773, 19.41], [1.924, 5.631, 23.108], [6.028, 3.885, 23.532], [0.449, 9.133, 21.72], [4.279, 0.223, 19.731], [7.174, 5.633, 23.108], [1.924, 2.132, 23.108], [1.333, 9.443, 18.096], [7.173, 2.133, 23.108], [0.779, 3.882, 23.536], [3.22, 3.884, 23.476], [9.606, 7.411, 19.877], [4.339, 7.56, 19.694], [8.421, 2.135, 21.524], [5.651, 7.198, 18.189], [7.065, 0.259, 19.432], [3.221, 7.384, 23.479], [9.836, 7.382, 22.008], [4.588, 3.885, 22.004], [9.618, 5.794, 17.886], [9.298, 3.79, 19.567], [4.309, 4.014, 19.845], [2.914, 5.678, 19.396], [0.449, 5.632, 21.721], [10.437, 3.422, 16.138], [1.621, 5.673, 17.648], [1.816, 7.415, 19.527], [0.448, 2.132, 21.723], [8.331, 1.855, 19.273], [9.3, 8.726, 17.683], [1.782, 0.506, 19.99], [0.78, 7.382, 23.533], [1.925, 9.131, 23.107], [9.837, 3.882, 22.009], [8.354, 6.898, 15.136], [8.47, 7.384, 23.482], [8.47, 0.383, 23.48], [9.586, 0.234, 19.906], [8.146, 9.038, 19.346], [4.588, 0.386, 22.005], [8.23, 8.633, 15.884], [5.699, 9.135, 21.717], [4.044, 2.276, 17.933], [8.421, 5.636, 21.523], [7.051, 7.374, 19.746], [2.125, 4.725, 11.905], [5.518, 0.677, 18.048], [0.43, 0.492, 18.56], [2.354, 0.059, 13.1], [9.854, 1.256, 15.561], [0.184, 3.937, 14.396], [7.997, 1.786, 14.884], [8.828, 6.049, 13.395], [2.564, 4.863, 14.916], [5.284, 3.892, 15.919], [4.09, 3.824, 14.592], [2.494, 7.487, 13.951], [4.155, 5.733, 17.755], [9.344, 1.186, 17.628], [2.893, 6.635, 15.976], [0.743, 2.263, 13.812], [3.388, 2.152, 14.378], [2.16, 5.827, 13.297], [6.72, 5.43, 18.225], [4.624, 10.412, 16.42]]}, "structure_after_r2SCAN": {"cell_angstrom": [10.5, 10.5, 29.0], "elements": "Si Si O O Si O Si O O O O O Si O O O Si O O O O Si O O Si O O O O O Si O O O O O O Si O O Si O O O Si O O O O O O Si O Si O O O Si O Si Si O Si Si Si Si Si O Si O Si O O O O Hf O Hf O O Hf O O Hf Hf Hf O Hf Hf O Hf O O O O O O O O Hf Hf O O O Hf Hf O Hf O O O O O Hf O O Hf Hf O O O Hf O O O O O Hf O O O Hf Hf O O O O Hf Hf Hf O O O O O In Ga O In Ga O In O O Ga O O O In O O Ga O O", "tags": "11101100101010010100111100111001100011101110011100100000011110100000011022212222111112112111122221212221221222112112221111211121112221221121212111111111111111111111", "positions_angstrom": [[0.632, 8.118, 10.693], [1.881, 5.203, 10.381], [9.664, 7.78, 10.076], [8.092, 8.083, 7.932], [0.272, 2.975, 9.197], [4.469, 9.339, 13.819], [3.524, 4.917, 7.957], [3.116, 3.634, 7.013], [1.356, 9.341, 9.851], [4.098, 6.416, 5.465], [4.259, 3.12, 11.525], [0.769, 2.7, 6.036], [2.129, 1.427, 14.059], [2.774, 8.664, 6.435], [2.64, 6.227, 7.598], [7.714, 1.497, 9.812], [5.498, 5.743, 6.098], [0.599, 4.475, 9.705], [1.29, 6.825, 5.51], [4.812, 10.078, 6.029], [3.601, 9.166, 11.131], [5.429, 4.128, 12.003], [1.592, 6.804, 10.508], [2.902, 1.044, 10.454], [6.309, 0.128, 6.224], [5.06, 5.32, 7.604], [1.428, 2.285, 17.927], [4.723, 5.089, 13.074], [3.203, 4.766, 9.527], [6.863, 2.955, 7.667], [2.055, 2.389, 6.992], [5.185, 1.912, 9.458], [4.871, 7.892, 16.059], [10.346, 6.828, 7.851], [1.585, 2.335, 8.55], [8.13, 5.674, 8.945], [8.88, 3.988, 13.668], [8.729, 2.214, 10.823], [8.521, 3.813, 10.744], [6.619, 6.899, 6.041], [7.889, 2.674, 13.496], [10.257, 1.983, 10.359], [7.988, 6.282, 11.557], [3.594, 10.123, 8.464], [2.75, 7.057, 6.204], [0.302, 5.749, 13.689], [6.114, 4.751, 10.668], [4.951, 0.686, 11.949], [6.418, 1.572, 5.464], [9.166, 7.465, 5.61], [6.746, 9.531, 14.872], [3.431, 10.082, 6.858], [10.021, 4.987, 6.099], [7.791, 7.989, 6.324], [2.642, 0.963, 6.494], [6.151, 4.342, 5.49], [6.517, 0.387, 7.808], [3.945, 10.031, 12.476], [0.477, 8.498, 12.272], [2.832, 10.001, 9.909], [4.342, 1.708, 10.811], [9.66, 3.036, 8.019], [7.68, 5.158, 10.455], [9.029, 7.041, 8.771], [10.364, 6.546, 6.24], [6.956, 3.012, 6.034], [6.589, 1.735, 8.694], [8.534, 3.008, 5.637], [9.867, 3.431, 6.445], [8.52, 1.713, 12.33], [5.208, 9.351, 15.268], [7.341, 9.453, 5.771], [6.3, 7.498, 23.282], [8.693, 9.247, 21.275], [3.493, 0.497, 23.23], [5.558, 3.987, 17.565], [5.971, 2.248, 21.471], [10.11, 0.494, 21.76], [6.3, 0.498, 23.282], [3.443, 9.249, 21.273], [0.653, 7.621, 17.782], [6.957, 8.979, 17.478], [1.963, 4.178, 19.398], [3.034, 2.381, 19.218], [1.149, 9.051, 14.102], [7.444, 9.247, 22.86], [9.77, 9.704, 14.684], [0.59, 4.199, 17.737], [4.858, 7.498, 21.756], [1.452, 0.454, 15.203], [3.027, 9.436, 19.296], [6.49, 3.241, 12.905], [7.025, 2.644, 18.014], [5.971, 5.747, 21.47], [3.442, 2.249, 21.273], [1.051, 0.494, 23.286], [3.442, 5.751, 21.273], [1.257, 7.917, 15.861], [8.741, 3.998, 23.234], [8.598, 5.882, 19.162], [2.196, 5.745, 22.86], [6.3, 3.999, 23.284], [0.721, 9.246, 21.472], [4.546, 0.335, 19.521], [7.445, 5.747, 22.861], [2.196, 2.245, 22.86], [1.539, 9.543, 17.892], [7.445, 2.246, 22.861], [1.05, 3.996, 23.288], [3.491, 3.997, 23.228], [9.868, 7.528, 19.645], [4.612, 7.641, 19.473], [8.692, 2.249, 21.276], [5.895, 7.289, 17.962], [7.312, 0.4, 19.257], [3.492, 7.498, 23.232], [10.108, 7.495, 21.761], [4.859, 3.998, 21.756], [9.856, 5.908, 17.649], [9.557, 3.903, 19.329], [4.574, 4.125, 19.603], [3.164, 5.787, 19.162], [0.72, 5.745, 21.474], [10.548, 3.509, 15.963], [1.86, 5.796, 17.435], [2.088, 7.536, 19.299], [0.72, 2.246, 21.475], [8.572, 1.976, 19.044], [9.48, 8.803, 17.458], [2.043, 0.621, 19.741], [1.052, 7.495, 23.285], [2.197, 9.244, 22.859], [10.108, 3.995, 21.761], [8.294, 7.016, 15.06], [8.741, 7.498, 23.235], [8.742, 0.496, 23.233], [9.852, 0.352, 19.672], [8.385, 9.174, 19.132], [4.86, 0.499, 21.757], [8.333, 8.79, 15.708], [5.97, 9.248, 21.47], [4.304, 2.37, 17.712], [8.692, 5.75, 21.275], [7.321, 7.484, 19.481], [2.087, 4.694, 11.884], [5.773, 0.748, 17.825], [0.675, 0.615, 18.296], [2.442, 0.109, 13.026], [9.934, 1.36, 15.352], [0.223, 4.004, 14.205], [7.997, 1.85, 14.864], [8.766, 6.084, 13.357], [2.629, 4.96, 14.767], [5.421, 4.005, 15.68], [4.144, 3.916, 14.423], [2.591, 7.561, 13.746], [4.402, 5.831, 17.527], [9.557, 1.247, 17.418], [3.098, 6.736, 15.75], [0.817, 2.332, 13.648], [3.466, 2.229, 14.277], [2.121, 5.921, 13.166], [6.965, 5.518, 18.007], [4.676, 10.442, 16.328]]}, "run_times": ["melt and quench of 2 cells with the learned potential PET-MAD, 64 runs (164 atoms): 2,065 to 4,685 s each on 4 vCPUs (AMD EPYC, Intel Xeon).", "r²SCAN relaxation, 128 runs (164 atoms): 97 to 764 s each on 16 vCPUs (AMD EPYC, Intel Xeon).", "HSE06 single point, 4 runs (164 atoms): 404 to 773 s each on 16 vCPUs (AMD EPYC, Intel Xeon)."]}